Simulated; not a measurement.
{"material": "amorphous Mg₀.₇Ta₀.₃O₁.₄₅ on monolayer MoS₂", "family": "amorphous insulators on monolayer channels", "design": {"channel": "MoS2", "host": "Mg", "guest": "Ta", "share": 0.3, "nitrogen": 0}, "what": "one periodic stack of amorphous Mg₀.₇Ta₀.₃O₁.₄₅ and monolayer MoS₂, with two interfaces", "formula": "Mg37Mo12Ta16H8O81S24", "method": "A stack is periodic, with one perfect trigonal prismatic sheet of 12 formula units between the two faces of a film of the insulator. The film was melted and quenched alone by the learned potential PET-MAD, with every mass set to 25 u, and four hydrogens on each face, which extra anions balance (two H₂O in an oxide). Restraints kept it within 21 Å, the anions apart, and each hydrogen on an anion near its face. That potential, with D3's dispersion, laid the sheet on the film and set the stack's height. Then r²SCAN+rVV10 relaxed its atoms for up to about eight steps at Γ, and r²SCAN at one other k-point lined up the sheet and the film's middle by the potentials at their atoms. The insulator's edges are medians over 6 cells of the glass alone, which PET-MAD quenched and r²SCAN relaxed. They are from PBE0 with 1/ε∞ of exact exchange, in one snapshot of PET-MAD's zero-point and 300 K vibrations. The sheet is cut from the 2H crystal, as r²SCAN+rVV10 relaxes that. Its edges are the free sheet's in HSE06, each moved as spin–orbit coupling moves r²SCAN's. The code is our DFT code, but for the crystal, the spin–orbit shifts and the glass's ε∞, which are VASP's.", "check_against_measurements": {"summary": "This method failed its check, against 20 barriers for holes by photoemission on MoS₂ and WS₂ of one or more layers. A change of insulator was 1.31 eV off (root mean square), where 0.5 was allowed and predicting no change gives 1.28. The values were 1.0 eV off, and the worst, one each of TiO₂ and ZnO, 2.5 eV. Three changes of channel on silica were 0.95 eV off, against 0.57. Six conduction edges by internal photoemission were from 0.4 eV too low to 1.4 eV too high. These figures are from before hydrogen was tethered to the anions in the melt. The channel's gap, which the barrier for electrons subtracts, is unchecked, as are the density, the permittivity and the bonds.", "properties": {}}, "caveats": ["The barriers rest on the dipoles of the film's faces, which the potential and the assumed amount of hydrogen set, and the standard errors leave that out. The potential feels no long-range field, and nothing keeps a film unpolarised. So a stack's barriers are for the film's middle, between faces whose own can differ by 2 eV. An insulator that is grown on a sheet may meet it quite differently, and its screening of the sheet's gap isn't included.", "A stack has a gap if r²SCAN gives it over 0.3 eV at its one k-point. The others are averaged in, and the mean is unsound if they are the majority.", "By our own rule, a cell is partly crystallised if its cations' strongest Bragg peak is over half a perfect crystal's. Glassy ones have 0.15 to 0.4 of it, and some lie between.", "The hybrid's gaps of these glasses can miss those of real films by about 2 eV either way. Silica's is 9.9 eV against a measured 8.9 (Afanas'ev and Stesmans, 2000).", "The quick quench leaves defects in some films, such as molecules of water, or silicon with under four anions."], "this_stack": {"electron_barrier_ev": 2.12, "hole_barrier_ev": 2.035, "r2scan_gap_at_one_k_point_ev": 1.985}, "mean_of_all_stacks": {"electron_barrier_ev": 2.733, "hole_barrier_ev": 1.422, "percent_with_a_gap": 100.0}, "partly_crystallised": false, "strongest_bragg_peak_of_the_cations": 0.314, "closest_pair_across_without_hydrogen": {"atoms": "S–O", "angstrom": 3.1}, "hydrogens_on_no_anion": 0, "oxygens_with_two_or_more_hydrogens": 2, "quench_ps": 15.0, "structure_from_learned_potential": {"lattice_angstrom": [[11.0, 0.0, 0.0], [-5.5, 9.526, 0.0], [0.0, 0.0, 24.085]], "sites_fractional": [["Mo", 0.1692, 0.6826, 0.065], ["S", 0.835, 0.3497, 0.0012], ["S", 0.8352, 0.349, 0.1304], ["Mo", 0.3362, 0.0156, 0.0664], ["S", 0.0011, 0.6827, 0.0012], ["S", 0.0041, 0.6821, 0.1301], ["Mo", 0.1685, 0.1844, 0.0673], ["S", 0.8343, 0.8481, 0.0018], ["S", 0.8333, 0.8483, 0.1307], ["Mo", 0.3349, 0.5167, 0.066], ["S", 0.0027, 0.1826, 0.0017], ["S", 0.0014, 0.1842, 0.1302], ["Mo", 0.5011, 0.8487, 0.0656], ["S", 0.1688, 0.516, 0.0008], ["S", 0.1679, 0.5169, 0.1299], ["Mo", 0.5014, 0.3502, 0.0666], ["S", 0.1671, 0.0167, 0.0046], ["S", 0.1692, 0.0154, 0.1311], ["Mo", 0.6669, 0.6819, 0.0665], ["S", 0.3345, 0.3491, 0.0019], ["S", 0.3353, 0.3515, 0.1313], ["Mo", 0.8348, 0.0157, 0.0661], ["S", 0.502, 0.6827, 0.0017], ["S", 0.501, 0.6833, 0.1308], ["Mo", 0.6683, 0.1825, 0.0658], ["S", 0.3357, 0.8505, 0.0008], ["S", 0.3351, 0.8483, 0.1303], ["Mo", 0.8349, 0.516, 0.0661], ["S", 0.501, 0.1838, 0.0019], ["S", 0.5023, 0.1834, 0.1305], ["Mo", 0.0, 0.8472, 0.0667], ["S", 0.6677, 0.5164, 0.0019], ["S", 0.6684, 0.5163, 0.1312], ["Mo", 0.0021, 0.35, 0.0655], ["S", 0.6686, 0.0157, 0.0012], ["S", 0.6671, 0.0152, 0.13], ["O", 0.067, 0.9514, 0.6582], ["O", 0.4266, 0.2882, 0.8181], ["O", 0.3272, 0.6899, 0.7466], ["O", 0.9923, 0.7224, 0.4737], ["O", 0.5811, 0.3758, 0.5536], ["Mg", 0.501, 0.8491, 0.7082], ["O", 0.6452, 0.0827, 0.5637], ["O", 0.5349, 0.0722, 0.2483], ["O", 0.1406, 0.7677, 0.7018], ["O", 0.6679, 0.9524, 0.4442], ["Mg", 0.1265, 0.6048, 0.6645], ["Mg", 0.5627, 0.5154, 0.414], ["Mg", 0.602, 0.7542, 0.4767], ["Mg", 0.8157, 0.6351, 0.8252], ["Mg", 0.7543, 0.1623, 0.6401], ["Ta", 0.6462, 0.6027, 0.7148], ["O", 0.9261, 0.545, 0.6542], ["Mg", 0.6736, 0.0358, 0.2805], ["O", 0.8752, 0.4818, 0.3968], ["Ta", 0.1734, 0.7183, 0.7824], ["O", 0.8451, 0.0955, 0.2426], ["O", 0.8165, 0.0058, 0.6354], ["Mg", 0.7599, 0.4787, 0.6024], ["O", 0.5012, 0.1788, 0.3563], ["O", 0.234, 0.3703, 0.7682], ["O", 0.7291, 0.1387, 0.3548], ["Ta", 0.8335, 0.1044, 0.4162], ["Mg", 0.3037, 0.5795, 0.5181], ["Mg", 0.1254, 0.1792, 0.4955], ["O", 0.5939, 0.0472, 0.6923], ["Mg", 0.6162, 0.2266, 0.5069], ["Ta", 0.3094, 0.2524, 0.7586], ["Ta", 0.4398, 0.7025, 0.3399], ["O", 0.6932, 0.3184, 0.656], ["O", 0.9619, 0.8037, 0.3397], ["O", 0.1404, 0.0737, 0.7685], ["O", 0.1885, 0.4674, 0.6701], ["O", 0.1468, 0.2046, 0.307], ["O", 0.1624, 0.1839, 0.4167], ["Mg", 0.0799, 0.9267, 0.8291], ["Mg", 0.708, 0.0994, 0.7605], ["O", 0.1731, 0.3711, 0.5207], ["Mg", 0.0334, 0.8542, 0.2554], ["Mg", 0.2024, 0.9613, 0.719], ["O", 0.3987, 0.3771, 0.3696], ["O", 0.5447, 0.1039, 0.8731], ["Ta", 0.8973, 0.8037, 0.5175], ["O", 0.4675, 0.5266, 0.484], ["O", 0.9999, 0.0025, 0.237], ["Mg", 0.3548, 0.5398, 0.7168], ["Mg", 0.9499, 0.7376, 0.6662], ["O", 0.3338, 0.2163, 0.4936], ["O", 0.0742, 0.6416, 0.3325], ["Mg", 0.443, 0.7328, 0.8201], ["O", 0.6153, 0.3627, 0.4359], ["O", 0.9342, 0.7161, 0.5759], ["O", 0.561, 0.6986, 0.3929], ["Mg", 0.7998, 0.0343, 0.5535], ["O", 0.5985, 0.9005, 0.7875], ["O", 0.0573, 0.98, 0.5163], ["Ta", 0.0669, 0.6406, 0.5312], ["O", 0.1482, 0.5625, 0.5807], ["O", 0.8783, 0.2659, 0.7022], ["O", 0.4369, 0.568, 0.2779], ["O", 0.9038, 0.6519, 0.2461], ["Mg", 0.9611, 0.337, 0.5053], ["Mg", 0.5711, 0.7035, 0.6103], ["O", 0.3875, 0.0428, 0.605], ["O", 0.4627, 0.8177, 0.6157], ["Mg", 0.0768, 0.0103, 0.3663], ["O", 0.0876, 0.2066, 0.6689], ["Mg", 0.2018, 0.8375, 0.3545], ["O", 0.0303, 0.5097, 0.7522], ["O", 0.2494, 0.2494, 0.587], ["O", 0.5446, 0.6976, 0.6914], ["O", 0.3696, 0.8145, 0.3723], ["Mg", 0.5108, 0.1559, 0.6704], ["Mg", 0.355, 0.9503, 0.8602], ["O", 0.3928, 0.5171, 0.5865], ["O", 0.1232, 0.5668, 0.4721], ["O", 0.0176, 0.7225, 0.814], ["O", 0.9534, 0.2647, 0.5869], ["O", 0.2551, 0.5262, 0.3591], ["O", 0.422, 0.5829, 0.8695], ["O", 0.6967, 0.579, 0.3435], ["O", 0.7388, 0.8258, 0.5436], ["O", 0.2172, 0.9956, 0.8861], ["O", 0.2282, 0.9876, 0.4055], ["Ta", 0.7087, 0.2986, 0.3794], ["O", 0.8858, 0.9845, 0.3815], ["O", 0.4676, 0.4329, 0.7176], ["Mg", 0.0622, 0.3352, 0.7321], ["Ta", 0.8838, 0.5959, 0.318], ["Mg", 0.4716, 0.9113, 0.4399], ["O", 0.755, 0.6916, 0.4568], ["O", 0.685, 0.478, 0.8679], ["Ta", 0.4186, 0.383, 0.5387], ["O", 0.7143, 0.2838, 0.7765], ["Mg", 0.78, 0.7764, 0.3731], ["Mg", 0.6108, 0.2911, 0.8411], ["O", 0.0135, 0.3043, 0.3927], ["Mg", 0.5183, 0.4487, 0.299], ["Mg", 0.5264, 0.495, 0.849], ["O", 0.3441, 0.1562, 0.6959], ["O", 0.8769, 0.8517, 0.848], ["Mg", 0.3724, 0.1995, 0.4126], ["Mg", 0.076, 0.5148, 0.3902], ["Ta", 0.9392, 0.0156, 0.6902], ["O", 0.873, 0.4685, 0.5299], ["Mg", 0.8083, 0.5322, 0.4615], ["O", 0.7695, 0.2436, 0.4516], ["Ta", 0.8344, 0.4099, 0.7187], ["O", 0.6334, 0.653, 0.7932], ["O", 0.5685, 0.8382, 0.2942], ["O", 0.7565, 0.3858, 0.308], ["Mg", 0.2396, 0.0904, 0.6222], ["Ta", 0.1457, 0.3511, 0.6057], ["Mg", 0.2405, 0.9804, 0.4868], ["O", 0.2334, 0.9621, 0.2859], ["O", 0.4496, 0.039, 0.4884], ["O", 0.2801, 0.7439, 0.8488], ["O", 0.4417, 0.7829, 0.5052], ["Mg", 0.7553, 0.8657, 0.7896], ["O", 0.2274, 0.8281, 0.5399], ["O", 0.4434, 0.2817, 0.2537], ["O", 0.778, 0.5482, 0.7443], ["Ta", 0.4443, 0.9311, 0.5635], ["O", 0.6972, 0.6084, 0.6378], ["O", 0.8789, 0.0625, 0.7561], ["O", 0.8365, 0.8141, 0.7165], ["O", 0.9228, 0.134, 0.4887], ["Ta", 0.4203, 0.1195, 0.2832], ["Ta", 0.1955, 0.3229, 0.3643], ["O", 0.2772, 0.9241, 0.7842], ["H", 0.9052, 0.1911, 0.2315], ["H", 0.4753, 0.6198, 0.2439], ["H", 0.077, 0.0893, 0.2521], ["H", 0.914, 0.0407, 0.239], ["H", 0.595, 0.0962, 0.9042], ["H", 0.8574, 0.8624, 0.8861], ["H", 0.3444, 0.5529, 0.8945], ["H", 0.2267, 0.0548, 0.9167]]}, "structure_after_r2scan": {"lattice_angstrom": [[11.0, 0.0, 0.0], [-5.5, 9.526, 0.0], [0.0, 0.0, 24.085]], "sites_fractional": [["Mo", 0.1968, 0.7783, 0.0644], ["S", 0.8647, 0.4466, 0.999], ["S", 0.8624, 0.4442, 0.1291], ["Mo", 0.3643, 0.1123, 0.064], ["S", 0.0297, 0.778, 0.9996], ["S", 0.0307, 0.7799, 0.1294], ["Mo", 0.1969, 0.2788, 0.0654], ["S", 0.8635, 0.9444, 0.9989], ["S", 0.8625, 0.9442, 0.1283], ["Mo", 0.3635, 0.612, 0.0647], ["S", 0.0313, 0.2792, 0.9998], ["S", 0.029, 0.2779, 0.1296], ["Mo", 0.5306, 0.9452, 0.0645], ["S", 0.1967, 0.6114, 0.9996], ["S", 0.1965, 0.6118, 0.1296], ["Mo", 0.5307, 0.4449, 0.0641], ["S", 0.1971, 0.1139, 0.0003], ["S", 0.1978, 0.1114, 0.1294], ["Mo", 0.6964, 0.7777, 0.064], ["S", 0.3625, 0.4443, 0.0003], ["S", 0.3649, 0.4456, 0.1297], ["Mo", 0.8639, 0.1116, 0.064], ["S", 0.5295, 0.778, 0.9994], ["S", 0.5308, 0.7787, 0.1295], ["Mo", 0.6973, 0.2789, 0.0633], ["S", 0.3637, 0.9441, 0.9997], ["S", 0.3635, 0.9454, 0.1291], ["Mo", 0.8634, 0.6118, 0.0646], ["S", 0.5301, 0.2788, 0.9986], ["S", 0.5319, 0.2786, 0.1284], ["Mo", 0.0304, 0.9453, 0.0641], ["S", 0.6972, 0.6115, 0.9991], ["S", 0.6964, 0.6114, 0.1293], ["Mo", 0.03, 0.4452, 0.0646], ["S", 0.6974, 0.1111, 0.9992], ["S", 0.6979, 0.113, 0.1285], ["O", 0.0615, 0.927, 0.6615], ["O", 0.4237, 0.2678, 0.823], ["O", 0.3204, 0.6598, 0.749], ["O", 0.9764, 0.6862, 0.474], ["O", 0.5673, 0.3459, 0.5519], ["Mg", 0.4914, 0.8223, 0.7098], ["O", 0.6363, 0.055, 0.5646], ["O", 0.5365, 0.0397, 0.2487], ["O", 0.135, 0.7419, 0.7033], ["O", 0.6566, 0.9298, 0.4451], ["Mg", 0.1197, 0.5777, 0.6653], ["Mg", 0.5559, 0.4938, 0.4126], ["Mg", 0.5914, 0.7279, 0.4776], ["Mg", 0.8124, 0.6124, 0.8254], ["Mg", 0.7481, 0.1357, 0.6407], ["Ta", 0.6399, 0.5771, 0.7152], ["O", 0.9189, 0.5189, 0.6546], ["Mg", 0.6808, 0.0118, 0.2811], ["O", 0.86, 0.4568, 0.3952], ["Ta", 0.169, 0.6931, 0.7836], ["O", 0.8552, 0.0825, 0.2423], ["O", 0.8069, 0.9775, 0.6355], ["Mg", 0.7479, 0.4487, 0.603], ["O", 0.485, 0.1434, 0.3555], ["O", 0.2268, 0.3424, 0.7695], ["O", 0.7257, 0.1214, 0.3529], ["Ta", 0.8202, 0.0821, 0.4165], ["Mg", 0.2919, 0.5513, 0.5171], ["Mg", 0.1127, 0.1556, 0.485], ["O", 0.5887, 0.0201, 0.6932], ["Mg", 0.6065, 0.1982, 0.5082], ["Ta", 0.3071, 0.2283, 0.7627], ["Ta", 0.4391, 0.682, 0.3401], ["O", 0.6844, 0.2917, 0.6577], ["O", 0.9394, 0.7812, 0.3368], ["O", 0.142, 0.0488, 0.7754], ["O", 0.1825, 0.4399, 0.6702], ["O", 0.1432, 0.2512, 0.2904], ["O", 0.1505, 0.15, 0.4037], ["Mg", 0.069, 0.9037, 0.8356], ["Mg", 0.7017, 0.0741, 0.7614], ["O", 0.1646, 0.34, 0.521], ["Mg", 0.0342, 0.8341, 0.2569], ["Mg", 0.195, 0.9351, 0.7236], ["O", 0.3887, 0.3554, 0.3659], ["O", 0.5372, 0.0842, 0.8764], ["Ta", 0.8804, 0.7701, 0.5163], ["O", 0.447, 0.4939, 0.4819], ["O", 0.0148, 0.9938, 0.2415], ["Mg", 0.3477, 0.5111, 0.7179], ["Mg", 0.945, 0.7123, 0.6666], ["O", 0.3128, 0.1869, 0.4906], ["O", 0.0633, 0.6254, 0.337], ["Mg", 0.4363, 0.7069, 0.822], ["O", 0.599, 0.3351, 0.433], ["O", 0.932, 0.6971, 0.5766], ["O", 0.5434, 0.6702, 0.3966], ["Mg", 0.7931, 0.0101, 0.5531], ["O", 0.5911, 0.8761, 0.79], ["O", 0.0345, 0.9486, 0.5021], ["Ta", 0.055, 0.615, 0.5337], ["O", 0.1366, 0.5324, 0.5811], ["O", 0.8719, 0.2405, 0.7029], ["O", 0.4269, 0.5513, 0.2761], ["O", 0.9051, 0.6287, 0.2468], ["Mg", 0.9555, 0.3163, 0.507], ["Mg", 0.5612, 0.6769, 0.6106], ["O", 0.3784, 0.0164, 0.6069], ["O", 0.4511, 0.7892, 0.6167], ["Mg", 0.0432, 0.9477, 0.3864], ["O", 0.078, 0.1782, 0.6695], ["Mg", 0.2076, 0.8166, 0.3532], ["O", 0.0243, 0.4849, 0.7529], ["O", 0.2461, 0.2255, 0.5896], ["O", 0.5374, 0.6715, 0.6923], ["O", 0.3828, 0.8085, 0.3658], ["Mg", 0.5034, 0.1271, 0.6726], ["Mg", 0.3514, 0.9253, 0.8611], ["O", 0.385, 0.4918, 0.5852], ["O", 0.1089, 0.5363, 0.4741], ["O", 0.016, 0.7072, 0.8143], ["O", 0.9444, 0.2358, 0.5874], ["O", 0.2538, 0.5168, 0.3628], ["O", 0.4236, 0.5647, 0.8737], ["O", 0.6814, 0.5646, 0.3384], ["O", 0.7285, 0.802, 0.5439], ["O", 0.2099, 0.9638, 0.892], ["O", 0.2171, 0.9486, 0.4086], ["Ta", 0.6932, 0.2738, 0.3781], ["O", 0.8685, 0.9593, 0.3816], ["O", 0.4618, 0.4061, 0.7197], ["Mg", 0.0561, 0.3084, 0.7325], ["Ta", 0.8709, 0.5765, 0.3192], ["Mg", 0.4618, 0.8883, 0.4406], ["O", 0.7315, 0.6445, 0.4642], ["O", 0.6851, 0.4585, 0.8707], ["Ta", 0.4046, 0.3544, 0.537], ["O", 0.7086, 0.2588, 0.778], ["Mg", 0.748, 0.7726, 0.3455], ["Mg", 0.61, 0.2713, 0.8433], ["O", 0.0083, 0.2854, 0.3939], ["Mg", 0.5033, 0.4208, 0.2957], ["Mg", 0.5257, 0.4751, 0.8517], ["O", 0.3389, 0.1306, 0.7], ["O", 0.8662, 0.8267, 0.8512], ["Mg", 0.3527, 0.1724, 0.4085], ["Mg", 0.063, 0.4932, 0.3928], ["Ta", 0.9286, 0.9875, 0.6901], ["O", 0.8597, 0.4389, 0.5323], ["Mg", 0.7934, 0.4976, 0.4635], ["O", 0.7559, 0.2203, 0.4509], ["Ta", 0.8271, 0.384, 0.7193], ["O", 0.6278, 0.6277, 0.7941], ["O", 0.6092, 0.8155, 0.3034], ["O", 0.732, 0.3653, 0.3078], ["Mg", 0.2361, 0.0696, 0.6273], ["Ta", 0.1374, 0.3225, 0.6059], ["Mg", 0.2342, 0.9598, 0.4895], ["O", 0.2346, 0.9312, 0.2838], ["O", 0.4401, 0.0135, 0.4904], ["O", 0.2718, 0.7164, 0.8513], ["O", 0.4291, 0.7567, 0.5051], ["Mg", 0.7473, 0.8398, 0.7906], ["O", 0.2158, 0.8024, 0.5413], ["O", 0.4329, 0.2482, 0.2523], ["O", 0.7726, 0.5233, 0.7454], ["Ta", 0.4344, 0.9042, 0.5648], ["O", 0.6894, 0.5806, 0.6382], ["O", 0.8725, 0.0348, 0.7568], ["O", 0.8277, 0.7867, 0.717], ["O", 0.9136, 0.1156, 0.4876], ["Ta", 0.4191, 0.089, 0.2809], ["Ta", 0.1866, 0.3105, 0.3589], ["O", 0.2861, 0.8979, 0.7835], ["H", 0.9271, 0.1789, 0.2481], ["H", 0.4597, 0.5982, 0.2409], ["H", 0.0922, 0.085, 0.2527], ["H", 0.9257, 0.0291, 0.2412], ["H", 0.5976, 0.0719, 0.9018], ["H", 0.8411, 0.8364, 0.8886], ["H", 0.3451, 0.5334, 0.8983], ["H", 0.2423, 0.0513, 0.911]]}, "definitions": "The barrier for holes is the channel's valence edge less the insulator's, and that for electrons is the insulator's conduction edge less the channel's. By our own rule, the glass's valence edge passes over one filled level for every 20 anions, which in oxides usually puts it 0.2 to 0.7 eV under the highest, and with nitrogen can put it further. Its conduction edge passes over up to as many empty levels that are spread over fewer than ten atoms.", "run_times": ["r²SCAN and HSE06 on the channel in our DFT code, 2 runs (3 to 12 atoms): 8 to 30 s each on 16 vCPUs (AMD EPYC, Intel Xeon).", "melt, quench and vibrations of the glass with PET-MAD, 6 runs (115 atoms): 2,219 to 2,625 s each on 4 vCPUs (AMD EPYC).", "r²SCAN relaxation of the glass in our DFT code, 6 runs (115 atoms): 159 to 523 s each on 16 vCPUs (AMD EPYC).", "levels of the glass in our DFT code, once with HSE06 and twice with dielectric-dependent PBE0, 6 runs (115 atoms): 299 to 588 s each on 16 vCPUs (AMD EPYC).", "melt and quench of the film with PET-MAD, 16 runs (142 atoms): 859 to 3,323 s each on 4 vCPUs (AMD EPYC, Intel Xeon).", "relaxation of the sheet on the film with PET-MAD and D3, 16 runs (178 atoms): 377 to 754 s each on 4 vCPUs (AMD EPYC, Intel Xeon).", "r²SCAN+rVV10 relaxation of the stack in our DFT code, 16 runs (178 atoms): 63 to 123 s each on 16 vCPUs (AMD EPYC)."]}